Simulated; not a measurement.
{"material": "amorphous SiO₂/largely crystalline HfO₂ with an oxide layer of 50% Ca and 50% Ga", "family": "dipole layers between amorphous silica and largely crystalline hafnia", "design": {"dopant": "Ca", "codopant": "Ga", "share": 50}, "added_cations_1e14_per_cm2": {"Ca": 3.63, "Ga": 3.63}, "method": "Learned potentials made this structure. NEP89 quenched the two films, and PET-MAD relaxed them, and then, with every mass set to 25 u, melted the middle of the stack at 5000 K, held it at 3200 K for 4.5 ps, cooled it to 1400 K in 9 ps and then to 100 K, and relaxed it. r²SCAN at 500 eV (PAW, Γ point, dipole correction) then relaxed it for up to 12 steps, towards 0.12 eV/Å. Atoms tagged 0 stayed where the potentials put them, and those tagged 2 moved as one body. The undoped stacks' and crystalline oxides' values were calculated beforehand in the DFT code, with the same PAW files. A threshold shift is the vacuum step of a blank, which is the same stack with a layer of HfO₂, less this stack's.", "check_against_measurements": "This method missed its check: for six elements, differences between mean shifts were 0.32 V off, where 0.25 was allowed and predicting no change gives 0.44. That supports a large change's direction, and not its size. The other quantities are unchecked. No measured shift was compared for Ca. No measured shift was compared for Ga.", "limits": "There is no silicon channel, gate metal or fixed charge, and the layer was put at the interface by hand. The potentials have no explicit long-range electrostatics. PET-MAD's energies favour large dipoles more than r²SCAN's do, so it probably exaggerates differences between layers. The slab's free faces can set its gap. The melt's height is fixed by an assumed volume for each oxide, which the added thickness mostly repeats.", "note": "This is one small glass. Its step scatters from glass to glass by 0.6 to 1.2 V, depending on the layer, so only the mean of many is a prediction. A state's shares are as the DFT code divides it among the atoms, and another division would give other shares.", "zero_of_the_shifts": "The blank only adds HfO₂ to HfO₂, which should shift nothing, yet its vacuum step lies 0.26 ± 0.05 V from that of the stack with no layer, for an unknown cause. So the zero of these shifts is unsure by about that much, and those from the blank were mostly more negative than the measured ones.", "threshold_shift_of_all_cells_V": {"mean": -0.454, "standard_error": 0.081, "cells": 127, "mean_from_the_stack_with_no_layer": -0.193}, "r2SCAN": {"vacuum_step_hafnia_less_silica_eV": 0.295, "slab_gap_eV": 3.522, "highest_filled_state_shares": {"O": 0.96, "Si": 0.0, "Hf": 0.04, "Ca": 0.0, "Ga": 0.0}, "lowest_empty_state_shares": {"O": 0.62, "Si": 0.1, "Hf": 0.04, "Ca": 0.03, "Ga": 0.21}, "threshold_shift_V": -1.939, "largest_force_left_eV_per_angstrom": 0.102, "dopants": {"Ca": {"effective_coordination_number": 5.0, "oxygen_bond_angstrom": 2.38, "share_of_its_oxygens_on_Si": 0.61, "share_of_its_oxygens_on_Hf": 0.56}, "Ga": {"effective_coordination_number": 3.63, "oxygen_bond_angstrom": 1.853, "share_of_its_oxygens_on_Si": 0.23, "share_of_its_oxygens_on_Hf": 0.77}}, "Si_O_Si_bridges": 42, "oxygens_on_one_Si": 12, "O_O_bonds": 0}, "structure_from_the_learned_potentials": {"cell_angstrom": [10.5, 10.5, 28.0], "elements": "O Si Si O O Si Si O O Si O O Si O O O O O Si O O O O O O O O O Si O O Si O O O Si Si O O O Si O O O Si O O Si O O Si Si Si O Si O O O O Si O O Si Si Si O Si Si O O O O O O Hf O Hf Hf O O O O Hf Hf O Hf O O O O O O Hf Hf O O Hf Hf O O Hf O O Hf Hf O O O O Hf Hf O O Hf O O Hf O O O O O Hf O O Hf O Hf O Hf O O O O Hf O O O Hf O O O O Hf O O O Ca O Ca O Ga Ga Ca Ga O Ga O O Ca O O", "tags": "011101000001011010001111010101010000000011110111101000111001010111011001112211222121221112221211221122122221111211211122121212111222221211221121111111111111111111", "positions_angstrom": [[0.079, 10.281, 7.388], [10.174, 2.682, 13.165], [7.251, 6.49, 9.569], [2.491, 10.422, 14.321], [1.404, 2.57, 7.184], [7.236, 3.734, 8.644], [5.028, 10.358, 6.752], [2.867, 2.865, 5.074], [10.083, 4.404, 7.408], [9.795, 4.608, 5.796], [2.537, 8.238, 8.156], [8.639, 3.288, 9.316], [1.362, 2.436, 5.562], [8.797, 6.89, 9.793], [4.999, 1.166, 12.797], [9.0, 10.304, 5.229], [6.387, 7.813, 9.207], [5.268, 10.115, 8.331], [1.043, 3.939, 7.984], [8.203, 4.44, 5.445], [8.041, 9.813, 9.348], [6.853, 3.656, 12.607], [0.742, 3.469, 9.518], [10.49, 8.996, 9.583], [4.459, 1.349, 6.448], [9.716, 7.98, 12.026], [0.972, 0.906, 5.172], [3.962, 6.947, 11.663], [0.024, 10.211, 5.75], [2.82, 4.539, 14.039], [4.045, 9.175, 6.219], [6.199, 4.209, 11.234], [6.815, 3.069, 7.228], [0.403, 8.743, 5.229], [2.076, 5.134, 7.589], [9.358, 0.05, 8.44], [3.682, 5.298, 7.811], [0.218, 3.483, 5.036], [10.279, 6.094, 5.346], [7.656, 1.917, 5.109], [3.624, 5.517, 11.027], [2.174, 4.979, 11.484], [6.762, 5.715, 10.911], [0.625, 0.667, 15.95], [0.621, 7.326, 5.969], [3.886, 5.431, 9.421], [5.334, 3.44, 15.149], [5.77, 10.315, 12.416], [5.075, 9.088, 13.34], [2.228, 7.192, 5.758], [10.02, 7.605, 10.523], [4.264, 2.882, 5.92], [7.805, 0.562, 5.974], [8.265, 0.832, 7.519], [9.933, 2.615, 9.986], [6.208, 3.352, 9.859], [7.188, 5.352, 8.404], [6.435, 10.212, 5.97], [4.238, 3.925, 7.177], [1.634, 4.974, 13.014], [4.31, 6.599, 7.057], [0.948, 6.919, 10.036], [3.308, 7.849, 6.767], [0.929, 0.367, 14.435], [1.078, 7.964, 8.77], [10.0, 1.054, 9.535], [7.058, 3.302, 5.657], [6.387, 9.45, 9.39], [4.655, 4.425, 11.736], [5.545, 3.432, 5.04], [0.199, 7.421, 7.554], [9.778, 2.335, 11.574], [1.45, 6.339, 17.673], [4.081, 3.852, 19.245], [4.256, 3.822, 21.439], [0.374, 3.825, 22.913], [7.663, 9.057, 18.794], [3.937, 9.463, 15.201], [5.672, 5.577, 20.956], [3.142, 5.572, 21.151], [2.816, 0.321, 22.961], [3.608, 9.454, 17.149], [6.92, 2.071, 22.539], [2.764, 5.481, 18.871], [8.393, 5.572, 21.151], [6.921, 9.07, 22.539], [9.086, 9.224, 17.338], [6.771, 0.334, 19.114], [9.228, 0.332, 19.357], [8.065, 7.32, 22.963], [5.625, 3.825, 22.911], [5.669, 2.075, 20.954], [5.107, 3.736, 17.24], [1.671, 9.069, 22.54], [8.995, 2.25, 14.084], [1.69, 0.708, 18.833], [1.671, 5.571, 22.541], [4.257, 7.322, 21.44], [5.094, 0.533, 15.51], [6.058, 6.298, 14.019], [1.67, 2.071, 22.539], [0.375, 0.325, 22.912], [8.445, 3.806, 19.5], [9.508, 3.822, 21.439], [9.507, 7.323, 21.439], [0.374, 7.326, 22.915], [0.42, 2.076, 20.955], [6.356, 9.276, 17.136], [3.494, 7.346, 19.328], [2.724, 9.234, 18.937], [7.908, 5.675, 18.939], [3.143, 9.071, 21.151], [0.985, 7.747, 15.674], [10.182, 7.414, 17.324], [8.066, 0.32, 22.962], [3.815, 2.078, 17.346], [10.234, 7.757, 14.125], [6.515, 2.208, 17.488], [2.815, 7.319, 22.964], [3.142, 2.074, 21.15], [6.594, 5.023, 17.487], [8.392, 9.072, 21.151], [8.018, 1.979, 18.891], [2.817, 3.821, 22.964], [8.922, 7.274, 15.472], [9.506, 0.323, 21.438], [1.503, 3.75, 18.659], [0.039, 0.233, 17.787], [9.218, 7.366, 19.278], [4.256, 0.322, 21.438], [5.624, 0.326, 22.912], [0.422, 5.576, 20.956], [8.393, 2.073, 21.149], [5.624, 7.325, 22.914], [2.163, 5.944, 15.694], [0.421, 9.075, 20.955], [0.942, 8.894, 18.133], [7.318, 10.445, 12.872], [6.921, 5.571, 22.54], [5.671, 9.075, 20.956], [9.421, 5.439, 17.608], [10.431, 9.774, 13.771], [8.067, 3.821, 22.963], [5.288, 0.434, 17.652], [1.202, 6.431, 13.594], [3.667, 5.245, 16.998], [0.906, 4.437, 15.888], [9.196, 10.403, 11.851], [3.742, 7.413, 14.915], [6.906, 1.642, 14.39], [0.998, 1.72, 13.487], [4.675, 7.276, 13.287], [0.046, 3.898, 17.403], [3.545, 2.146, 14.27], [5.825, 4.557, 13.854], [9.638, 2.243, 17.643], [2.687, 2.273, 18.849], [0.239, 4.172, 13.026], [5.8, 9.837, 10.837], [6.582, 7.123, 16.291], [6.758, 7.295, 18.673], [4.123, 0.207, 19.348]]}, "structure_after_r2SCAN": {"cell_angstrom": [10.5, 10.5, 28.0], "elements": "O Si Si O O Si Si O O Si O O Si O O O O O Si O O O O O O O O O Si O O Si O O O Si Si O O O Si O O O Si O O Si O O Si Si Si O Si O O O O Si O O Si Si Si O Si Si O O O O O O Hf O Hf Hf O O O O Hf Hf O Hf O O O O O O Hf Hf O O Hf Hf O O Hf O O Hf Hf O O O O Hf Hf O O Hf O O Hf O O O O O Hf O O Hf O Hf O Hf O O O O Hf O O O Hf O O O O Hf O O O Ca O Ca O Ga Ga Ca Ga O Ga O O Ca O O", "tags": "011101000001011010001111010101010000000011110111101000111001010111011001112211222121221112221211221122122221111211211122121212111222221211221121111111111111111111", "positions_angstrom": [[0.079, 10.281, 7.388], [10.199, 3.008, 13.089], [7.231, 6.542, 9.524], [2.589, 10.788, 14.068], [1.404, 2.57, 7.184], [7.214, 3.788, 8.628], [5.028, 10.358, 6.752], [2.867, 2.865, 5.074], [10.083, 4.404, 7.408], [9.795, 4.608, 5.796], [2.537, 8.238, 8.156], [8.63, 3.362, 9.263], [1.362, 2.436, 5.562], [8.774, 6.947, 9.771], [5.048, 1.481, 12.544], [9.0, 10.304, 5.229], [6.365, 7.86, 9.179], [5.268, 10.115, 8.331], [1.043, 3.939, 7.984], [8.203, 4.44, 5.445], [8.047, 9.808, 9.306], [6.959, 3.856, 12.567], [0.751, 3.495, 9.512], [10.426, 9.106, 9.468], [4.459, 1.349, 6.448], [9.595, 8.276, 11.94], [0.972, 0.906, 5.172], [4.063, 7.073, 11.572], [0.024, 10.211, 5.75], [2.821, 4.918, 13.903], [4.045, 9.175, 6.219], [6.188, 4.272, 11.215], [6.815, 3.069, 7.228], [0.403, 8.743, 5.229], [2.076, 5.134, 7.589], [9.358, 0.05, 8.44], [3.682, 5.298, 7.811], [0.218, 3.483, 5.036], [10.279, 6.094, 5.346], [7.656, 1.917, 5.109], [3.681, 5.626, 11.003], [2.188, 5.172, 11.379], [6.714, 5.78, 10.846], [0.768, 1.054, 15.75], [0.621, 7.326, 5.969], [3.94, 5.465, 9.395], [5.433, 3.84, 15.004], [5.833, 10.616, 12.325], [5.136, 9.398, 13.236], [2.228, 7.192, 5.758], [9.933, 7.777, 10.486], [4.264, 2.882, 5.92], [7.805, 0.562, 5.974], [8.265, 0.832, 7.519], [9.905, 2.694, 9.96], [6.205, 3.395, 9.849], [7.166, 5.402, 8.354], [6.435, 10.212, 5.97], [4.238, 3.925, 7.177], [1.605, 5.298, 12.897], [4.31, 6.599, 7.057], [0.886, 7.092, 10.083], [3.308, 7.849, 6.767], [1.04, 0.744, 14.234], [1.056, 8.028, 8.757], [9.94, 1.123, 9.53], [7.058, 3.302, 5.657], [6.402, 9.488, 9.377], [4.658, 4.5, 11.727], [5.545, 3.432, 5.04], [0.199, 7.421, 7.554], [9.727, 2.524, 11.545], [1.583, 6.8, 17.498], [4.256, 4.366, 19.054], [4.455, 4.324, 21.232], [0.573, 4.327, 22.706], [7.812, 9.568, 18.593], [3.985, 9.851, 15.046], [5.87, 6.079, 20.749], [3.341, 6.074, 20.944], [3.015, 0.823, 22.754], [3.736, 9.881, 16.99], [7.118, 2.573, 22.332], [2.912, 5.969, 18.692], [8.592, 6.074, 20.944], [7.119, 9.572, 22.332], [9.233, 9.708, 17.13], [6.881, 0.823, 18.91], [9.346, 0.812, 19.152], [8.264, 7.822, 22.756], [5.824, 4.327, 22.704], [5.868, 2.577, 20.747], [5.238, 4.204, 17.087], [1.87, 9.572, 22.334], [9.088, 2.595, 14.096], [1.817, 1.179, 18.644], [1.869, 6.073, 22.335], [4.456, 7.824, 21.233], [5.109, 0.949, 15.291], [6.21, 6.686, 13.864], [1.869, 2.573, 22.332], [0.574, 0.827, 22.706], [8.518, 4.288, 19.308], [9.706, 4.324, 21.232], [9.706, 7.826, 21.232], [0.573, 7.828, 22.708], [0.619, 2.578, 20.749], [6.515, 9.792, 16.9], [3.634, 7.834, 19.137], [2.844, 9.713, 18.784], [8.022, 6.167, 18.773], [3.342, 9.573, 20.944], [1.103, 8.17, 15.472], [10.321, 7.883, 17.173], [8.265, 0.823, 22.755], [3.943, 2.549, 17.193], [10.302, 8.137, 13.995], [6.65, 2.66, 17.247], [3.014, 7.821, 22.757], [3.341, 2.576, 20.943], [6.716, 5.504, 17.304], [8.591, 9.574, 20.944], [8.136, 2.461, 18.697], [3.015, 4.323, 22.758], [9.014, 7.686, 15.354], [9.705, 0.825, 21.231], [1.65, 4.232, 18.473], [0.17, 0.694, 17.596], [9.356, 7.872, 19.087], [4.454, 0.825, 21.231], [5.823, 0.828, 22.705], [0.62, 6.078, 20.75], [8.591, 2.575, 20.942], [5.823, 7.827, 22.708], [2.268, 6.349, 15.536], [0.62, 9.577, 20.748], [1.085, 9.364, 17.936], [7.354, 10.785, 12.837], [7.12, 6.073, 22.334], [5.87, 9.577, 20.749], [9.559, 5.91, 17.482], [10.533, 10.148, 13.581], [8.265, 4.323, 22.757], [5.397, 0.897, 17.453], [1.192, 6.794, 13.358], [3.781, 5.69, 16.805], [0.941, 4.906, 15.705], [9.19, 10.648, 11.782], [3.807, 7.771, 14.751], [7.01, 1.965, 14.376], [1.078, 2.116, 13.32], [4.747, 7.579, 13.163], [0.161, 4.372, 17.252], [3.673, 2.555, 13.996], [6.102, 4.937, 13.797], [9.774, 2.716, 17.469], [2.805, 2.742, 18.676], [0.187, 4.517, 12.866], [5.891, 9.974, 10.805], [6.716, 7.617, 16.129], [6.91, 7.807, 18.45], [4.254, 0.689, 19.149]]}, "run_times": ["melt and quench of 2 cells with the learned potential PET-MAD, 64 runs (162 atoms): 1,924 to 5,153 s each on 4 vCPUs (AMD EPYC, Intel Xeon).", "r²SCAN relaxation, 127 runs (162 atoms): 104 to 951 s each on 16 vCPUs (AMD EPYC, Intel Xeon).", "HSE06 single point, 4 runs (162 atoms): 453 to 1,264 s each on 16 vCPUs (AMD EPYC, Intel Xeon)."]}